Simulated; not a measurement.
{"formula": "Pd5AgSe", "space_group": "P4/mmm", "property": "relaxed structure and formation energy", "method": {"name": "r²SCAN", "program": "dft", "known_error": "On alloys and other crystals with few anions or none in our tests, it missed measured formation enthalpies by 0.05 eV per atom and volumes by 1.5% on average. Its competing phases and elements may have used any of our builds. Put on one zero, their energies agreed within 0.13 meV per atom in nine of ten, but about one magnetic run in fifty ended in another state."}, "notes": ["A learned potential took the relaxation's first steps, and DFT finished it. No distortion of lower symmetry was looked for, except any that an order of spins or orbitals brings, so the crystal may be unstable against one.", "The hull is built from a list of measured and predicted phases of these elements, in the same method. Most of those were relaxed by a learned potential and then loosely by DFT, which in a few left the potential's cell as it was.", "In our tests the cohesive energies of 22 transition metals missed by 0.4 eV per atom on average, and a compound carries its elements' errors in proportion.", "The states at the Fermi level are averaged over about 0.1 eV.", "A label such as Pd1 counts that element's sites, in the structure's order.", "The formation energy is relative to fcc Pd (ferromagnetic in r²SCAN, unlike the real metal; the moments lower that metal by about 10 meV per Pd atom), fcc Ag and trigonal Se.", "Our list of phases has no other structure of this formula, so none was compared."], "values": {"formation_energy_eV_per_atom": -0.144, "energy_above_hull_meV_per_atom": 2, "cohesive_energy_eV_per_atom": 3.84, "band_gap_eV": 0.0, "states_at_fermi_level_per_eV_per_atom": 0.38, "unenhanced_sommerfeld_coefficient_mJ_per_K2_per_mol_of_atoms": 0.9, "density_g_per_cm3": 10.53, "volume_Å3_per_atom": 16.2, "magnetic_order": "none", "dimensions_of_bonding": 3, "is_polar": false, "nearest_neighbours_Å": {"Pd–Se": 2.53, "Pd–Ag": 2.83}, "neighbours": {"Pd1": "4 Ag at 2.83 Å and 8 Pd at 2.83 Å [cuboctahedron]", "Pd2": "2 Se at 2.53 Å (105° apart), 7 Pd (6 at 2.83 and 1 at 3.08 Å) and 2 Ag at 2.83 Å", "Ag": "12 Pd at 2.83 Å [cuboctahedron]", "Se": "8 Pd at 2.53 Å [SePd₈ cube]"}, "lowest_mixture_of_other_formulas": [{"formula": "Pd4Se", "space_group": "P-42_1c", "share_of_atoms": 0.714, "formation_energy_eV_per_atom": -0.174, "structure_is_from": "the Materials Project"}, {"formula": "PdAg", "space_group": "R-3m", "share_of_atoms": 0.286, "formation_energy_eV_per_atom": -0.076, "structure_is_from": "the Materials Project"}], "energy_above_that_mixture_meV_per_atom": 2}, "structure": {"cell": {"a": 4.001, "c": 7.085}, "sites": [["Pd", "1a", 0, 0, 0], ["Pd", "4i", 0, 0.5, 0.2824], ["Ag", "1c", 0.5, 0.5, 0], ["Se", "1b", 0, 0, 0.5]], "relaxed_in": "r²SCAN", "before_relaxation": {"source": "a calculated one from the Alexandria database", "space_group": "P4/mmm", "cell": {"a": 4.049, "c": 7.121}, "sites": [["Pd", "1a", 0, 0, 0], ["Pd", "4i", 0, 0.5, 0.2835], ["Ag", "1c", 0.5, 0.5, 0], ["Se", "1b", 0, 0, 0.5]]}}, "notes_on_the_results": {"notes": ["The relaxed crystal is itself among the listed phases, one from Alexandria.", "No lower state came from starting with parallel spins."]}, "run_times": {"relaxation_and_ground_state": ["The learned potential PET-MAD, first guess at the structure, which DFT may not use (7 atoms): 11 s on 4 vCPUs (Intel Xeon).", "r²SCAN single point, 5 runs (7 atoms): from 7 s (294 k-points, light settings) to 12 s (720 k-points) on 4 vCPUs (AMD EPYC), summing to 47 s.", "r²SCAN relaxation (7 atoms, 384 k-points, 5 steps): 15 s on 4 vCPUs (AMD EPYC).", "r²SCAN relaxation (7 atoms, 720 k-points, 4 steps): 9 s on 16 vCPUs (AMD EPYC).", "r²SCAN single point with band energies (7 atoms, 384 k-points, bands at 175 k-points): 13 s on 4 vCPUs (AMD EPYC).", "Together these used 8.1 vCPU-minutes."]}}